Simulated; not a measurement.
{"formula": "Sm2Pd2Pb", "space_group": "P4/mbm", "property": "electric field gradients and quadrupole couplings", "method": {"name": "r²SCAN", "program": "our DFT code", "known_error": "In our tests on 74 crystals, 83 quadrupole couplings of various elements lay typically 10% from the measured ones, and within 25% four times in five, though small ones can be far off."}, "notes": ["The gradients are for atoms at rest. Vzz is the tensor's principal value of largest size. A coupling is the size of eQVzz/h, for the isotope's tabulated quadrupole moment Q (Stone, IAEA, INDC(NDS)-0833, 2021).", "Spin–orbit coupling is left out, which can move the gradients at and beside Pb. In our tests it moved some heavy elements' by next to nothing, and Bi's in Bi₂Se₃ by over half.", "The gradient at Pd is what is left of large parts that cancel. In our repeats of gradients over 0.3 × 10²¹ V/m² that passed our other checks, our DFT code's and VASP's sizes differed by over a quarter at 3 of 36 sites of Pd and 12 of 55 of Pt.", "We haven't compared a gradient at Pb with measurement, so the known error doesn't cover it.", "In our tests on five metals of lanthanides with 4f in the core, each relaxed in both codes, our DFT code's and VASP's gradients at atoms other than the lanthanide and Pt differed by up to a quarter, and small ones and their asymmetries by more.", "Any hyperfine field from the 4f moments of Sm is left out.", "The remaining notes are on the crystal's structure and ground state.", "Sm is calculated as trivalent, with its 4f electrons held in the core, so their moment and levels are left out. Its PAW file is pslibrary's, regenerated with an added f projector that was set by agreement with VASP.", "The ground state's values with spin–orbit coupling are our DFT code's without it, plus the changes that VASP finds in r²SCAN, since our DFT code can't add it with our PAW files that hold 4f electrons in the core."], "caution": "Some of these results are doubtful; see the notes after them.", "structure": {"cell": {"a": 7.877, "c": 3.762}, "sites": [["Sm", "4g", 0.1762, 0.6762, 0], ["Pd", "4h", 0.3761, 0.8761, 0.5], ["Pb", "2b", 0, 0, 0.5]], "relaxed_in": "r²SCAN", "starting_structure": "a measured one from the Crystallography Open Database"}, "values": {"sites": {"Sm": {"Vzz_1e21_V_per_m2": null}, "Pd": {"Vzz_1e21_V_per_m2": 11.9, "asymmetry": 0.07, "Vzz_axis": "along c", "isotope": "105Pd", "quadrupole_coupling_size_MHz": 191, "highest_NQR_line_MHz": 57.1}, "Pb": {"Vzz_1e21_V_per_m2": 18.3, "asymmetry": 0.0}}}, "ground_state": {"method": "r²SCAN", "program": "our DFT code", "energy_above_hull_meV_per_atom": 0, "magnetic_order_without_4f_moments": "none"}, "notes_on_the_results": {"notes": ["In 10²¹ V/m², Vzz comes out as +7.68 (asymmetry 0.62) at Sm. That isn't given as a value, since the 4f electrons are frozen as a round shell, which leaves out their own gradient.", "By Löwdin's projections, Pd's d orbitals hold 9.34 electrons, and dxy + dx²−y² − (dxz + dyz)/2 − dz² is +0.02, with z along the axis of Vzz. These counts move charge from anions to cations, so they compare only between sites with like neighbours, and to about 0.03 electron. A positive imbalance makes Vzz more positive, but uneven p orbitals, which aren't counted, often outweigh it.", "At Pb, a coarser mesh of k-points may change the gradient by up to a quarter, or by 0.04 × 10²¹ V/m² where it is small."]}, "run_times": {"this_property": ["Our DFT code, r²SCAN single point with electric field gradients (10 atoms, 1,782 k-points): 25 s on 16 vCPUs (AMD EPYC).", "Our DFT code, r²SCAN single point with electric field gradients (10 atoms, 792 k-points): 36 s on 4 vCPUs (AMD EPYC).", "Our DFT code, r²SCAN single point (10 atoms, 400 k-points): 27 s on 4 vCPUs (AMD EPYC).", "Together these used 11 vCPU-minutes."]}}